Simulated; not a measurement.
{"material": "amorphous In₄₅Ga₂₈Ge₂₇ oxide", "nominal_atomic_percent": {"Ga": 10.63, "Ge": 10.25, "In": 17.08, "O": 62.05}, "how_its_cells_were_made": "The learned potential PET-MAD-S 1.6 cooled 6 melts of about 101 atoms (starting temperature 3500 to 3900 K) at 77 to 85 K/ps, with its pressure corrected to DFT's, to 45% of their starting temperature, and then to 300 K in a few ps. VASP, in r²SCAN+rVV10 without spin, then relaxed each glass's atoms and volume at 0 K. Springs kept the hot anions from pairing. So fast a quench leaves more disorder than a real glass has, and the composition may really crystallise or unmix.", "cell": "Number 3 of 6. One cell's values scatter about the glass's.", "atoms_in_the_cell": {"Ga": 10, "Ge": 11, "In": 18, "O": 64}, "structure": {"method": "A learned potential's quench, last relaxed in r²SCAN+rVV10 by our DFT code.", "cubic_cell_side_angstrom": 11.002, "positions_angstrom": {"Ga": [[2.27, 10.98, 3.96], [2.96, 1.49, 7.09], [2.29, 8.02, 1.66], [3.45, 2.37, 10.37], [7.64, 6.6, 1.27], [0.86, 2.95, 5.13], [6.99, 5.53, 6.5], [4.23, 7.53, 5.67], [7.64, 8.53, 9.39], [0.46, 8.64, 4.11]], "Ge": [[9.23, 5.73, 8.75], [6.17, 0.42, 3.8], [4.89, 4.21, 1.65], [8.99, 10.95, 10.8], [2.57, 9.32, 7.78], [6.19, 1.36, 0.86], [8.67, 10.41, 6.9], [8.47, 3.56, 1.71], [9.19, 7.44, 6.35], [0.19, 0.31, 8.46], [4.36, 8.47, 10.22]], "In": [[3.65, 4.96, 7.32], [5.91, 0.16, 8.98], [10.65, 6.31, 1.15], [8.82, 2.38, 8.14], [1.02, 3.06, 1.84], [0.81, 3.62, 8.51], [10.01, 0.76, 3.18], [5.97, 5.47, 9.85], [5.77, 2.62, 7.13], [2.49, 5.77, 10.7], [5.11, 8.93, 2.65], [8.12, 2.63, 4.74], [8.22, 8.63, 3.59], [3.98, 2.56, 4.19], [0.96, 6.32, 6.75], [10.95, 8.41, 9.57], [2.7, 5.84, 3.59], [1.21, 11.0, 0.86]], "O": [[5.86, 9.15, 9.69], [10.75, 7.53, 5.47], [8.83, 7.69, 8.12], [7.96, 6.63, 5.4], [3.18, 6.35, 1.6], [5.93, 0.03, 2.04], [9.66, 0.94, 9.51], [6.1, 5.23, 0.95], [8.8, 5.08, 0.88], [1.98, 5.39, 8.65], [4.63, 0.83, 7.46], [7.49, 2.56, 0.63], [7.26, 0.14, 10.88], [3.95, 8.86, 6.86], [9.97, 2.68, 1.93], [5.97, 1.86, 4.85], [6.92, 1.98, 8.69], [5.29, 6.21, 6.51], [4.22, 6.77, 9.8], [0.89, 4.74, 0.64], [1.95, 1.86, 0.33], [6.73, 7.7, 2.44], [9.8, 4.01, 9.01], [4.01, 8.8, 0.89], [1.22, 7.63, 0.16], [7.28, 7.04, 10.47], [4.9, 1.24, 10.58], [1.68, 9.64, 5.0], [7.42, 3.73, 6.37], [7.73, 3.96, 3.22], [9.19, 7.4, 2.05], [7.94, 0.87, 3.52], [10.28, 10.08, 7.58], [10.03, 9.68, 3.59], [5.18, 2.49, 1.95], [4.05, 0.48, 3.78], [9.95, 5.83, 7.11], [3.96, 3.22, 6.22], [0.71, 10.38, 9.9], [1.1, 4.17, 6.48], [10.23, 2.31, 4.69], [10.23, 6.49, 9.96], [4.0, 7.69, 3.89], [1.87, 10.95, 7.61], [2.78, 6.25, 5.75], [10.07, 0.05, 1.14], [0.03, 1.87, 7.67], [5.03, 4.14, 8.61], [3.77, 4.02, 0.22], [8.56, 9.08, 5.76], [1.12, 1.07, 2.85], [2.16, 1.58, 5.37], [4.36, 4.49, 3.31], [1.77, 3.83, 3.67], [1.98, 9.72, 2.26], [1.07, 7.21, 3.01], [6.31, 9.72, 4.26], [7.49, 10.03, 8.13], [3.21, 9.51, 9.42], [1.3, 8.1, 7.94], [2.62, 2.5, 8.7], [7.52, 5.42, 8.36], [9.1, 9.24, 10.34], [8.44, 1.06, 6.45]]}}, "density": {"method": "The volume that VASP's r²SCAN+rVV10 gave after the learned potential's quench.", "known_error": "It was 4% from the measured density (root mean square) in 45 oxide glasses and dense films.", "g_per_cm3": 5.72}, "thermal_conductivity": {"method": "Calculated by the harmonic theory of Allen and Feldman, in r²SCAN+rVV10 without spin, by our plane-wave PAW DFT code. That relaxed the cell's atoms again at its volume, to 0.003 eV/Å, and found its force constants by perturbation theory, at 500 eV and Γ. They were interpolated to 4×4×4 wavevectors, with the long-ranged forces of the Born charges. A mode's diffusivity sums its couplings to the others by the heat flux, and we gave that sum's delta function a Gaussian's standard deviation of 1 meV, which is four spacings of the lower half of the modes. The modes have Bose–Einstein statistics, and the structure is frozen at every temperature. Anharmonicity, the long free paths of sound waves, any electrons' heat and a film's interfaces are left out.", "known_error": "It usually reads low, and it failed its check on films. For about 55 bulk oxide glasses at room temperature, it gave a median 0.8 of the measured value, and 0.65 to 1.1 for eight in ten. About a quarter of those were measured as diffusivities, which we multiplied by our own heat capacities. For 19 oxide and nitride films the median was 0.8 too, but that range was 0.5 to 1.6, and it predicted the changes between one laboratory's films no better than assuming none. In–Zn and In–Ga–Zn oxides read 0.45 to 0.75, and no oxide of Hf or Zr could be checked. Other temperatures are nearly unchecked, and the cold values can be much lower still, as Si₃N₄'s was at 100 K.", "at_300_k_w_per_m_k": 0.719, "along_x_y_and_z_at_300_k_w_per_m_k": [0.772, 0.737, 0.648], "by_temperature_w_per_m_k": {"100 K": 0.411, "150 K": 0.537, "200 K": 0.62, "250 K": 0.678, "300 K": 0.719, "400 K": 0.769, "500 K": 0.797, "600 K": 0.814}}, "dielectric_response": {"method": "Perturbation theory in r²SCAN+rVV10 by our DFT code, on a shifted 2×2×2 mesh, with the ions' part from the harmonic modes at Γ. One soft mode can dominate that part in a cell.", "known_error": "These weren't themselves checked against measurements. In 356 oxide cells both constants were a median 2% above those of a method in VASP, whose static constant erred by about 25% against measured oxides. That one was 1.6 to 1.8 times too high for five of nine films with much La or Zr, and only 0.4 to 0.6 of the four highest measured constants, those of Nb₂O₅, SrTa₂O₆, LaLuO₃ and a bismuth borate.", "electronic_dielectric_constant": 3.78, "static_dielectric_constant": 12.0, "mean_born_charges_e": {"Ga": 3.01, "Ge": 3.51, "In": 3.26, "O": -1.99}}, "run_times": ["r²SCAN+rVV10 relaxation, perturbation theory with a field and Allen–Feldman sums in our DFT code (103 atoms): 626 s on 16 vCPUs (AMD EPYC)."]}